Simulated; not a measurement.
{"formula": "Gd2MgCrO6", "space_group": "P-1", "property": "Bader charges", "method": {"name": "r²SCAN+U (U = 1 eV on Cr), with Bader's analysis of the density", "program": "our DFT code", "known_error": "In our tests on over 100 crystals, our DFT code's and VASP's mean charges of an element differed by 0.01 e in the median, and by about 0.3 e at most, in perchlorates, where our DFT code's match a calculation with all the electrons."}, "notes": ["A Bader charge is not an oxidation state: in a salt it's usually smaller, and in an alloy it also counts how the atoms share the space.", "Our own script averages the atoms' charges, and gives any maximum of the density on a bond between two like atoms of a non-metal or metalloid to those atoms.", "The remaining notes are on the crystal's structure and ground state.", "In our tests on oxides, the gap in r²SCAN with a U missed measured ones by 0.5 eV on average, and was about as often too wide as too narrow.", "r²SCAN+U can choose the wrong magnetic order, or give one to a crystal that really has none."], "caution": "The crystal's structure or ground state is in some doubt; see the notes after the results.", "values": {"mean_charges_e": {"Gd": 2.15, "Mg": 1.75, "Cr": 2.08, "O": -1.36}, "mean_basin_volumes_Å3": {"Gd": 14.3, "Mg": 4.3, "Cr": 6.5, "O": 12.1}}, "structure": {"cell": {"a": 5.345, "b": 5.385, "c": 5.399, "alpha": 119.4, "beta": 90.47, "gamma": 119.25}, "sites": [["Gd", "2i", 0.232, 0.4834, 0.7299], ["Mg", "1a", 0, 0, 0], ["Cr", "1f", 0.5, 0, 0.5], ["O", "2i", 0.198, 0.0002, 0.3187], ["O", "2i", 0.2023, 0.5088, 0.3125], ["O", "2i", 0.3638, 0.094, 0.8387]], "relaxed_in": "r²SCAN+U (U = 1 eV on Cr)", "starting_structure": "a calculated one from the Alexandria database"}, "ground_state": {"method": "r²SCAN+U", "program": "our DFT code", "energy_above_hull_meV_per_atom": 32, "magnetic_order": "antiferromagnetic", "kind_of_order_is_decided_in_this_method": false}, "notes_on_the_results": {"notes": ["The remaining notes are on the crystal's structure and ground state.", "The magnetic order is undecided, since the lowest states are too close to rank with confidence.", "The gap depends on the order: in r²SCAN+U and on the same k-points, another state, with a net moment of 16.0 μB per formula unit, has a gap that is 0.31 eV narrower."]}, "run_times": {"this_property": ["Our DFT code, r²SCAN+U single point with Bader charges (20 atoms, 196 k-points, spin-polarised): 45 s on 16 vCPUs (AMD EPYC)."]}}